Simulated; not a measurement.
{"formula": "Ag6Mo10O33", "space_group": "P-1", "property": "relaxed structure and ground state", "method": {"name": "PBEsol", "program": "dft", "in_general": "The crystal is relaxed with density functional theory in a plane-wave PAW code, using PBEsol, a GGA functional, with spin. DFT starts from a learned potential's guess (PET-MAD or PET-OMat) where that lies near the starting structure, and from the starting structure too where the guess goes far. A few collinear magnetic orders are tried wherever a moment survives, and the relaxation keeps the starting symmetry unless such an order lowers it. All this is at 0 K, for perfectly ordered crystals, without zero-point energy, spin–orbit coupling, a Hubbard U or long-range dispersion forces."}, "values": {"volume_Å3_per_atom": 13.68, "density_g_per_cm3": 5.29, "formation_energy_eV_per_atom": -1.614, "band_gap_eV": 1.63, "least_direct_gap_eV": 1.66, "magnetic_order": "none"}, "structure": {"cell": {"a": 7.498, "b": 8.673, "c": 11.444, "alpha": 73.64, "beta": 75.44, "gamma": 72.63}, "sites": [["Ag", "2i", 0.236, 0.3904, 0.1735], ["Ag", "2i", 0.3515, 0.0108, 0.2447], ["Ag", "2i", 0.5441, 0.3632, 0.703], ["Mo", "2i", 0.062, 0.7756, 0.5386], ["Mo", "2i", 0.1585, 0.2042, 0.9369], ["Mo", "2i", 0.1794, -0.0011, 0.6841], ["Mo", "2i", 0.2769, 0.811, 1.0019], ["Mo", "2i", 0.4371, 0.2227, 0.4608], ["O", "1a", 0, 0, 0], ["O", "2i", 0.0371, 0.0026, 0.3759], ["O", "2i", 0.0145, 0.6397, 0.6777], ["O", "2i", 0.1084, 0.168, 0.7508], ["O", "2i", 0.1006, 0.673, 0.059], ["O", "2i", 0.1876, 0.1945, 0.0851], ["O", "2i", 0.1785, 0.6548, 0.4333], ["O", "2i", 0.1957, 0.1679, 0.4939], ["O", "2i", 0.2001, 0.8352, 0.8114], ["O", "2i", 0.2743, 0.3513, 0.8437], ["O", "2i", 0.2877, 0.8263, 0.556], ["O", "2i", 0.3067, 0.8217, 0.1453], ["O", "2i", 0.3512, 0.0099, 0.9067], ["O", "2i", 0.3936, 0.3419, 0.5667], ["O", "2i", 0.4109, 0.3662, 0.3217], ["O", "2i", 0.4499, -0.0053, 0.6222], ["O", "2i", 0.4805, 0.6726, 0.951]], "relaxed_in": "PBEsol", "starting_structure": "a calculated one from the Materials Project", "before_relaxation": {"space_group": "P-1", "cell": {"a": 7.667, "b": 8.442, "c": 11.47, "alpha": 82.43, "beta": 77.37, "gamma": 73.87}, "sites": [["Ag", "2i", 0.1618, 0.478, 0.2111], ["Ag", "2i", 0.3465, 0.0054, 0.2482], ["Ag", "2i", 0.4448, 0.4763, 0.7622], ["Mo", "2i", 0.0717, 0.7691, 0.51], ["Mo", "2i", 0.144, 0.1979, 0.9696], ["Mo", "2i", 0.1835, 0.0003, 0.6818], ["Mo", "2i", 0.2967, 0.7968, 0.9849], ["Mo", "2i", 0.4312, 0.2256, 0.4888], ["O", "1a", 0, 0, 0], ["O", "2i", 0.0312, 0.0079, 0.3786], ["O", "2i", 0.0375, 0.6272, 0.6323], ["O", "2i", 0.0976, 0.1676, 0.7729], ["O", "2i", 0.1128, 0.6703, 0.0242], ["O", "2i", 0.1725, 0.203, 0.1175], ["O", "2i", 0.1845, 0.6534, 0.3881], ["O", "2i", 0.1849, 0.1757, 0.5182], ["O", "2i", 0.2192, 0.8287, 0.7875], ["O", "2i", 0.2456, 0.3508, 0.8883], ["O", "2i", 0.2958, 0.826, 0.5342], ["O", "2i", 0.337, 0.7961, 0.1305], ["O", "2i", 0.3489, 0.0055, 0.9206], ["O", "2i", 0.39, 0.3751, 0.5887], ["O", "2i", 0.4022, 0.3348, 0.3491], ["O", "2i", 0.4461, 0.0126, 0.6207], ["O", "2i", 0.4904, 0.6521, 0.9153]]}}, "notes_on_the_results": {"notes": ["Relaxed Ag₆Mo₁₀O₃₃: space group P-1, 49 atoms in the primitive cell, 13.68 Å³ per atom, 5.29 g/cm³", "Neighbours: Ag1 has 5 O at 2.22 to 2.48 Å and 1 Ag at 3.07 Å. Ag2 has 5 O at 2.37 to 2.47 Å and 2 Ag at 3.02 and 3.07 Å. Ag3 has 5 O at 2.22 to 2.40 Å and 1 Ag at 3.02 Å. Mo1 has 6 O (2 at 1.72, 2 at 1.94 to 1.95 and 2 at 2.25 to 2.30 Å, the nearest two 106° apart) [MoO₆ octahedron, uneven bonds, angles 73 to 106°]. Mo2, Mo3, Mo4 and Mo5 have 6 O (4 at 1.72 to 1.97 and 2 at 2.20 to 2.37 Å) [MoO₆ octahedron, uneven bonds, angles 73 to 106°]. O1 has 4 Mo (2 at 2.23 and 2 at 2.28 Å). O2 has 3 Mo (1 at 1.92, 1 at 2.25 and 1 at 2.30 Å) and 1 Ag at 2.47 Å. O3, O7, O10, O14 and O17 have 1 Mo at 1.72 Å and 1 Ag at 2.22 to 2.26 Å (Mo–O–Ag 134 to 152°). O4 and O9 have 2 Mo (1 at 1.73 and 1 at 2.33 to 2.37 Å) (131 to 132° apart). O5 and O13 have 2 Mo at 1.91 to 1.92 Å (112 to 113° apart) and 1 Ag at 2.45 to 2.48 Å. O6, O12 and O15 have 1 Mo at 1.74 Å and 2 Ag at 2.27 to 2.40 Å. O8 and O11 have 3 Mo (2 at 1.93 to 1.95 and 1 at 2.23 to 2.25 Å, the nearest two 149 to 151° apart). O16 has 3 Mo (1 at 1.97, 1 at 2.20 and 1 at 2.29 Å) and 1 Ag at 2.37 Å. The shortest Mo–Mo distance is 3.17 Å and Ag–Mo 3.58 Å.", "DFT ends in this structure both from the starting structure and from a learned potential's guess.", "Formation energy: −1.614 eV per atom, from fcc Ag (space group Fm-3m), bcc Mo (space group Im-3m) and O₂ molecules.", "Magnetism: no moments survive from a start with parallel spins.", "Band gap (PBEsol): 1.63 eV, indirect, from the zone-boundary point k = (0, 0.5, 0.5) to the zone-boundary point k = (0.5, 0, 0). The least direct gap is 1.66 eV, at a point near k = (0.44, 0.4, −0.04). Here k is in the reciprocal axes of the conventional cell."]}, "run_times": {"this_calculation": ["The learned potential PET-MAD, first guess at the structure, which DFT may not use (49 atoms): 22 s on 4 vCPUs (AMD EPYC).", "PBEsol single point, 3 runs (49 atoms): from 23 s (60 k-points) to 25 s (18 k-points, spin-polarised) on 16 vCPUs (AMD EPYC), summing to 72 s.", "PBEsol relaxation, 4 runs (49 atoms): from 8 s (12 k-points, 2 steps) to 35 s (18 k-points, 12 steps) on 16 vCPUs, summing to 76 s.", "PBEsol single point with band energies, 3 runs (49 atoms, 18 k-points): from 21 s (bands at 30 k-points) to 34 s (bands at 95 k-points) on 16 vCPUs (AMD EPYC), summing to 85 s.", "Together these used 64 vCPU-minutes."]}}